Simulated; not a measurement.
{"formula": "Li2YbGeO2S2", "space_group": "C2", "property": "electric field gradients and quadrupole couplings", "method": {"name": "r²SCAN", "program": "dft", "known_error": "In our tests on 74 crystals, 83 quadrupole couplings of various elements lay typically 10% from the measured ones, and within 25% four times in five, though small ones can be far off."}, "notes": ["The gradients are for atoms at rest. Vzz is the tensor's principal value of largest size. A coupling is the size of eQVzz/h, for the isotope's tabulated quadrupole moment Q (Stone, IAEA, INDC(NDS)-0833, 2021).", "Spin–orbit coupling is left out, which can move the gradients at and beside Yb. In our tests it moved some heavy elements' by next to nothing, and Bi's in Bi₂Se₃ by over half.", "The remaining notes are on the crystal's structure and ground state.", "r²SCAN binds trivalent Yb too weakly, by about 0.6 eV for each Yb atom beyond its usual error, and divalent YbCl₂ by 0.4, in our tests against measurement.", "r²SCAN puts ytterbium's filled 4f states too high, so the real gap may be much wider than r²SCAN's.", "The ground state's two gaps alone don't show whether spin–orbit coupling has inverted the bands.", "With spin–orbit coupling a gap in r²SCAN is usually too narrow, unless the bands are inverted, so it needn't be nearer the real one than the gap without."], "caution": "Some of these results are doubtful; see the notes after them.", "values": {"sites": {"Li": {"Vzz_1e21_V_per_m2": -0.21, "asymmetry": 0.85, "Vzz_axis": "at 24° to its shortest bond (to O)", "isotope": "7Li", "quadrupole_coupling_size_MHz": 0.207, "highest_NQR_line_MHz": 0.115}, "Yb": {"Vzz_1e21_V_per_m2": null}, "Ge": {"Vzz_1e21_V_per_m2": 3.68, "asymmetry": 0.55, "isotope": "73Ge", "quadrupole_coupling_size_MHz": 17.5, "highest_NQR_line_MHz": 2.84}, "O": {"Vzz_1e21_V_per_m2": 8.36, "asymmetry": 0.09, "isotope": "17O", "quadrupole_coupling_size_MHz": 5.17, "highest_NQR_line_MHz": 1.55}, "S": {"Vzz_1e21_V_per_m2": 13.3, "asymmetry": 0.24, "isotope": "33S", "quadrupole_coupling_size_MHz": 22.4, "highest_NQR_line_MHz": 11.3}}}, "structure": {"cell": {"a": 9.262, "b": 5.567, "c": 5.669, "beta": 121.02}, "sites": [["Li", "4c", 0.2457, 0, 0.669], ["Yb", "2a", 0, 0.0643, 0], ["Ge", "2b", 0, 0.4458, 0.5], ["O", "4c", 0.1263, 0.2648, 0.4194], ["S", "4c", 0.148, 0.6872, 0.8578]], "relaxed_in": "r²SCAN", "starting_structure": "a calculated one from the Open Quantum Materials Database"}, "ground_state": {"method": "r²SCAN", "program": "dft", "energy_above_hull_meV_per_atom": 117, "magnetic_order": "none"}, "notes_on_the_results": {"notes": ["In 10²¹ V/m², Vzz comes out as −15.8 (asymmetry 0.34) at Yb. That isn't given as a value, since the f shell may be partly filled, and this calculation can't be relied on for which of its orbitals are filled.", "Where the asymmetry is near 1, Vzz's sign and axis say little."]}, "run_times": {"this_property": ["r²SCAN single point with electric field gradients (8 atoms, 336 k-points): 39 s on 4 vCPUs (Intel Xeon)."]}}